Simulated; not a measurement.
{"formula": "SrPdGa3", "space_group": "Cmcm", "property": "surface energy and work function", "of": {"face": "(1 1 0)", "termination": "Ga, with 2 Ga at 0.33 Å beneath it as cut"}, "method": {"name": "r²SCAN on a slab", "program": "dft", "known_error": "In our r²SCAN tests, work functions were 0.2 eV too low on average and up to 0.7 (37 faces of 16 crystals), and five elements' mean surface energies within 21% of measurement; compounds' are untested."}, "notes": ["The surface stress is rough: in our test on one face of a metal, it went from 0.8 to 1.9 N/m with the mesh and the thickness.", "The cut breaks 16.3 Ga–Ga (2.65 to 2.82 Å), 16.3 Sr–Ga (3.31 to 3.45 Å) and 5.4 Sr–Pd (3.65 Å) bonds per nm², for the two new faces together.", "The slab is bare and stoichiometric. A learned potential (PET-OMat) chose its cut and starting positions, from which r²SCAN relaxed it. A reconstruction may have been missed, and no other thickness was tried."], "structure": {"cell": {"a": 6.431, "b": 10.451, "c": 5.991}, "sites": [["Sr", "4c", 0, 0.2351, 0.25], ["Pd", "4c", 0, 0.9011, 0.25], ["Ga", "4c", 0, 0.6599, 0.25], ["Ga", "8e", 0.2804, 0, 0]], "relaxed_in": "r²SCAN", "starting_structure": "a calculated one from the Materials Project", "slab": {"atoms": 30, "thickness_A": 16.4, "surface_cell": {"a": 5.99, "b": 6.14, "gamma": 90.0}}}, "values": {"surface_energy_J_per_m2": 0.94, "work_function_eV": 3.87, "tensile_surface_stress_averaged_over_directions_N_per_m": 0.7, "outer_atoms_move_out_from_slab_middle_A": {"Ga": -0.1}}, "ground_state": {"method": "r²SCAN", "program": "dft", "energy_above_hull_meV_per_atom": 0, "magnetic_order": "none"}, "notes_on_the_results": {"notes": ["Another cut of this face gives 0.96 J/m²."]}, "run_times": {"this_property": ["The learned potential PET-OMat, first guess at the structure, which DFT may not use (10 atoms): 11 s on 4 vCPUs (AMD EPYC).", "The learned potential PET-OMat, screening and relaxations of candidate slabs, 4 runs (at most 112 atoms): from 56 s (1 face) to 3.4 min (13 faces) on 16 vCPUs, summing to 6.6 min.", "r²SCAN relaxation in a fixed cell, 5 runs (cell with vacuum): from 51 s (30 atoms, 42 k-points, 5 steps) to 2.2 min (60 atoms, 24 k-points, 5 steps) on 16 vCPUs (AMD EPYC), summing to 6.7 min.", "r²SCAN single point, 9 runs: from 20 s (10 atoms, 891 k-points) to 2.2 min (60 atoms, 54 k-points, cell with vacuum) on 16 vCPUs (AMD EPYC), summing to 11 min.", "Together these used 6.4 vCPU-hours.", "These runs were for 5 cuts of its faces together."]}}